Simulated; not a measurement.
{"material": "amorphous Al₂O₃", "defect": "interstitial H", "method": "These results are calculated by density functional theory, in the hybrid HSE06 unless a key names another functional. The film is modelled by 6 periodic cells, with no surface, which were chosen from 8 for a low energy and a wide gap. First the learned potential PET-MAD-S 1.6 quenched them from the melt at about 60 K/ps, with springs to keep hot anions from pairing. r²SCAN then aged each by keeping whichever of over 100 local disturbances lowered it, and r²SCAN+rVV10 relaxed it to zero stress. Plain r²SCAN then relaxed its atoms once more. Each site is a random hollow of a cell. The film only relaxes about the defect, and isn't melted or annealed with it, so an impurity that was there during growth may be bonded otherwise. The search can move the defect by a bond or more, and to another place at each charge. Our plane-wave PAW DFT code relaxed each charge at fixed volume and spin, first in r²SCAN (500 eV) from distorted starts and from the neighbouring charges' structures, and then in HSE06 (450 eV) from the best of those, at the k-point (¼, ¼, ¼), with Γ too for the band edges. Spin–orbit coupling and zero-point motion are left out. Charged cells have Kumagai and Oba's correction, and vertical levels that of Gake et al., both in our own code, with the film's dielectric constants from perturbation theory in r²SCAN, at Γ in one to three of its cells.", "known_error": "In our tests, mostly on vacancies, H and main-group guests in oxides and nitrides, a site's thermodynamic level in HSE06 moved by 0.05 eV in VASP at the same structures (root mean square), by 0.2 in a cell four times as large, and by 0.2 with 60% more starts, which moved a mean of six sites by 0.1. Most hardly moved, and a few by 1 eV or more. Those starts moved HSE06's vertical levels by 0.4 eV, and formation energies in both HSE06 and r²SCAN by 0.2, apart from two sites in Si₃N₄. Where we compared them, HSE06's gaps of such cells lay from about 1.5 eV under measured ones (SiO₂ and AlN) to about 1 over (Nb₂O₅), so whether a level near an edge is in a real film's gap isn't settled.", "check_against_measurements": "In HSE06, eleven vertical levels in amorphous oxides were 0.9 eV from measured absorption, photoemission and detrapping energies (root mean square), which misses our bar of 0.6, though an absorption also has the attraction that these leave out. The error in a change was 1.2 eV, against 2.1 for predicting none. HSE06's thermodynamic levels in two silicate glasses failed against redox potentials in melts: under 80% of pairs were in order, and changes were worse than predicting none. A melt compensates each charge and these cells don't, and the errors follow the defect's charge, by about 1 eV for each unit.", "definitions": "A level is the Fermi level at which two relaxed charges are equal in energy, whatever barrier lies between them. A vertical level keeps the atoms of its first charge, and has no attraction between electron and hole. Each method's edges are its own highest filled and lowest empty levels of the same cell with nothing added. They can be tail states, and they and the film's own traps can lie on the miscoordinated atoms that a fast quench leaves. U is the level at which a charge gains an electron less that at which it loses one. It is given only at sites where every carrier is on or beside the defect, so its mean needn't be the difference of the mean levels. A carrier counts as spread if under about half of it lies in a sphere of 15 atoms' volume. So small a cell can't hold a shallow, hydrogen-like state. A state with no unpaired electron is spin-restricted. Each method has its own state of each charge, which is the lowest that it found, except that one with a spread carrier has to be 0.7 eV lower to count, and one with a carrier trapped elsewhere 0.5 eV. Charges that weren't tried can be lower, as the film itself can trap further carriers. A bond is any contact within 0.45 Å of the covalent radii's sum that no third atom bridges at over 80°. Formation energies have the Fermi level at the method's own valence edge, and exchange atoms with H₂ molecules. They leave out what the glass itself gained, where undoing the defect shows a gain. An atom's spin or share is that in its Voronoi cell.", "charges_tried": ["+1", "0", "−1"], "site": "3 of 12", "place_angstrom": [8.59, 5.44, 9.43], "the_host_cells_atoms_by_number_of_bonds_in_r2scan": {"Al": {"4": 24, "5": 19, "6": 1}, "O": {"2": 4, "3": 59, "4": 3}}, "structure_before_relaxing_made_from_the_r2scan_host": {"lattice_angstrom": [[10.36, -0.039, 0.271], [-0.034, 10.699, -0.003], [0.277, 0.0, 10.578]], "positions_angstrom": {"Al1": [6.64, 3.49, 2.89], "Al2": [4.87, 0.6, 7.61], "Al3": [2.27, 4.06, 1.76], "Al4": [3.29, 3.56, 9.6], "Al5": [0.26, 8.84, 6.88], "Al6": [3.86, 2.22, 3.16], "Al7": [3.17, 7.87, 3.93], "Al8": [5.97, -0.2, 2.23], "Al9": [10.06, 8.43, 10.14], "Al10": [8.07, 2.17, 9.55], "Al11": [4.71, -0.04, 4.65], "Al12": [8.14, 10.13, 8.16], "Al13": [0.46, 6.26, 5.13], "Al14": [3.46, 5.35, 4.43], "Al15": [5.37, 5.02, 0.51], "Al16": [1.55, 4.8, 7.58], "Al17": [7.13, 4.72, 5.48], "Al18": [10.1, 0.79, 10.67], "Al19": [1.89, 7.46, 0.78], "Al20": [8.29, 7.27, 4.02], "Al21": [7.85, 9.95, 4.78], "Al22": [5.95, 6.98, 3.01], "Al23": [2.87, 0.37, 9.79], "Al24": [0.23, 5.87, 2.11], "Al25": [1.54, 1.74, 7.71], "Al26": [4.91, 2.13, 0.48], "Al27": [2.73, 7.64, 8.69], "Al28": [7.89, 6.03, 0.9], "Al29": [6.01, 8.45, 6.64], "Al30": [8.56, 1.35, 2.71], "Al31": [9.77, 3.57, 4.16], "Al32": [2.48, 9.98, 6.29], "Al33": [5.62, 10.11, 9.77], "Al34": [0.95, 1.42, 2.79], "Al35": [4.57, 7.96, 0.97], "Al36": [2.71, 10.08, 2.18], "Al37": [9.54, 3.67, 7.27], "Al38": [4.51, 5.61, 7.4], "Al39": [10.14, 9.27, 2.44], "Al40": [4.81, 3.06, 5.75], "Al41": [7.15, 7.49, 9.43], "Al42": [9.93, 0.85, 5.75], "Al43": [10.46, 4.06, 10.46], "Al44": [6.22, 3.58, 8.28], "O45": [9.73, 6.1, 3.99], "O46": [8.01, 3.18, 8.09], "O47": [0.76, 10.31, 5.93], "O48": [9.71, 9.16, 8.56], "O49": [5.12, 10.07, 6.33], "O50": [7.03, 6.0, 4.34], "O51": [5.39, 2.39, 2.24], "O52": [5.5, 8.72, 2.36], "O53": [8.98, 8.91, 3.73], "O54": [2.1, 6.56, 4.51], "O55": [1.24, 0.91, 9.28], "O56": [1.8, 3.81, 10.6], "O57": [6.08, 3.57, 4.6], "O58": [1.96, 5.85, 1.54], "O59": [8.75, 4.0, 5.64], "O60": [3.99, 3.88, 0.65], "O61": [2.33, 10.07, 0.54], "O62": [8.89, 0.64, 4.27], "O63": [9.52, 5.29, 1.0], "O64": [4.83, 7.33, 7.3], "O65": [8.72, 0.54, 9.47], "O66": [9.81, 9.76, 0.74], "O67": [3.24, 9.4, 4.8], "O68": [7.5, 0.5, 1.72], "O69": [6.82, 5.84, 10.0], "O70": [4.52, 6.76, 4.11], "O71": [0.61, 4.18, 2.72], "O72": [6.48, 0.24, 8.48], "O73": [6.27, 4.9, 6.99], "O74": [6.35, -0.06, 4.04], "O75": [3.4, 4.04, 3.31], "O76": [10.36, 2.04, 7.15], "O77": [5.26, 6.37, 12.15], "O78": [8.5, 10.51, 6.46], "O79": [2.94, 0.8, 7.09], "O80": [3.82, 1.87, 9.85], "O81": [7.62, 7.09, 2.31], "O82": [2.41, 2.12, 2.14], "O83": [4.13, 1.72, 4.85], "O84": [1.13, 10.33, 2.92], "O85": [2.72, 6.01, 7.96], "O86": [10.08, 7.45, 6.29], "O87": [6.79, 4.61, 1.56], "O88": [3.88, 4.59, 5.97], "O89": [6.04, 8.53, 10.32], "O90": [5.19, 0.34, 0.63], "O91": [4.09, 0.24, 2.92], "O92": [7.08, 8.35, 5.21], "O93": [0.41, 2.14, 4.32], "O94": [2.04, 8.68, 7.39], "O95": [2.98, 8.29, 2.2], "O96": [10.09, 1.34, 1.84], "O97": [8.33, 3.04, 3.17], "O98": [6.45, 2.78, 9.97], "O99": [4.09, 10.17, 8.88], "O100": [7.21, 8.49, 7.98], "O101": [10.36, 4.52, 8.72], "O102": [8.67, 7.4, 10.3], "O103": [3.35, 7.56, -0.3], "O104": [0.7, 4.76, 6.04], "O105": [5.34, 2.32, 7.24], "O106": [2.33, 3.29, 8.04], "O107": [1.25, 7.65, 9.76], "O108": [4.68, 4.48, 8.83], "O109": [9.48, 2.62, 10.47], "O110": [10.73, 7.66, 2.03], "H111": [8.59, 5.44, 9.43]}}, "gap_in_hse06_ev": 5.53, "gap_in_r2scan_ev": 4.41, "levels": [{"charges": "+1/0", "above_valence_edge_in_hse06_ev": 5.41, "below_conduction_edge_in_hse06_ev": 0.12, "above_valence_edge_in_r2scan_ev": 4.29}, {"charges": "0/−1", "above_valence_edge_in_hse06_ev": 2.23, "below_conduction_edge_in_hse06_ev": 3.3, "above_valence_edge_in_r2scan_ev": 1.42}, {"charges": "+1/−1", "above_valence_edge_in_hse06_ev": 3.82, "below_conduction_edge_in_hse06_ev": 1.71, "above_valence_edge_in_r2scan_ev": 2.85}], "vertical_levels": [{"from_charge": "−1", "to_charge": "0", "above_valence_edge_in_hse06_ev": 0.16, "below_conduction_edge_in_hse06_ev": 5.37}], "u_by_charge_in_hse06_ev": {"0": -3.18}, "states_in_hse06": [{"charge": "+1", "unpaired_electrons": 0, "carriers": "on or beside the defect", "lowest_of_the_charges_tried_at_fermi_levels": "below 3.82 eV", "formation_energy_in_hse06_ev": -3.13, "formation_energy_in_r2scan_ev": -2.14, "correction_included_in_hse06_ev": 0.25, "bonds_of_the_added_H": "O at 0.96 Å", "other_minima": [{"uncorrected_energy_over_this_in_hse06_ev": 0.43, "unpaired_electrons": 0}], "unpaired_electrons_tried_in_either_method": [0], "starts": {"HSE06": 2, "r²SCAN": 25}, "largest_force_ev_per_angstrom": 0.035, "relaxed_positions_of_atoms_that_moved_over_0.15_angstrom": {"Al17": [7.3, 4.55, 5.66], "Al20": [8.39, 7.32, 4.25], "Al22": [5.81, 7.23, 2.83], "Al27": [2.55, 7.6, 8.71], "Al35": [4.46, 8.07, 0.83], "Al40": [4.93, 3.2, 5.78], "O50": [7.87, 6.19, 5.62], "O52": [5.49, 8.85, 2.19], "O57": [6.15, 3.87, 4.51], "O59": [8.81, 3.69, 5.64], "O64": [4.9, 7.25, 7.16], "O73": [6.14, 4.66, 6.95], "O77": [5.28, 6.5, 11.98], "O81": [7.48, 6.73, 2.76], "O83": [4.29, 1.83, 4.85], "O86": [10.11, 7.57, 6.11], "O89": [5.94, 8.57, 10.2], "O102": [8.51, 7.51, 10.57], "O107": [1.12, 7.57, 9.79], "H111": [7.76, 6.71, 6.42]}}, {"charge": "0", "unpaired_electrons": 1, "carriers": "on or beside the defect", "formation_energy_in_hse06_ev": 2.27, "formation_energy_in_r2scan_ev": 2.15, "bonds_of_the_added_H": "O at 1.01 Å", "atoms_with_most_spin": [{"atom": "H111", "spin": 0.32}, {"atom": "Al17", "spin": 0.15, "from_the_added_atom_angstrom": 3.2, "bonds": "O at 1.74, O at 1.77, O at 1.82, O at 1.85 Å"}], "unpaired_electrons_tried_in_either_method": [1], "starts": {"HSE06": 2, "r²SCAN": 29}, "largest_force_ev_per_angstrom": 0.042, "relaxed_positions_of_atoms_that_moved_over_0.15_angstrom": {"Al17": [7.22, 4.83, 5.52], "O73": [6.15, 4.77, 6.93], "O86": [10.13, 7.43, 6.44], "H111": [9.25, 7.05, 6.75]}}, {"charge": "−1", "unpaired_electrons": 0, "lowest_of_the_charges_tried_at_fermi_levels": "above 3.82 eV", "formation_energy_in_hse06_ev": 4.5, "formation_energy_in_r2scan_ev": 3.57, "correction_included_in_hse06_ev": 0.22, "bonds_of_the_added_H": "Al at 1.81, Al at 1.91 Å", "other_minima": [{"uncorrected_energy_over_this_in_hse06_ev": 0.36, "unpaired_electrons": 0}], "unpaired_electrons_tried_in_either_method": [0], "starts": {"HSE06": 3, "r²SCAN": 19}, "largest_force_ev_per_angstrom": 0.006, "relaxed_positions_of_atoms_that_moved_over_0.15_angstrom": {"Al17": [7.32, 4.79, 5.58], "Al31": [9.78, 3.43, 4.06], "Al37": [9.43, 3.9, 7.19], "Al40": [4.98, 3.19, 5.79], "O59": [8.78, 3.68, 5.48], "O73": [6.07, 4.65, 6.86], "O86": [10.15, 7.63, 6.15], "O97": [8.36, 2.98, 3.0], "H111": [8.41, 5.48, 6.85]}}]}